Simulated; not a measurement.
{"formula": "CoSbS", "space_group": "Pca2_1", "property": "Bader charges", "method": {"name": "r²SCAN, with Bader's analysis of the density", "program": "our DFT code", "known_error": "In our tests on over 100 crystals, our DFT code's and VASP's mean charges of an element differed by 0.01 e in the median, and by about 0.3 e at most, in perchlorates, where our DFT code's match a calculation with all the electrons."}, "notes": ["A Bader charge is not an oxidation state: in a salt it's usually smaller, and in an alloy it also counts how the atoms share the space.", "Our own script averages the atoms' charges, and gives any maximum of the density on a bond between two like atoms of a non-metal or metalloid to those atoms.", "The values leave out spin–orbit coupling."], "caution": "The crystal's structure or ground state is in some doubt; see the notes after the results.", "values": {"mean_charges_e": {"Co": 0.25, "Sb": 0.48, "S": -0.73}, "mean_basin_volumes_Å3": {"Co": 11.5, "Sb": 20.1, "S": 18.2}}, "structure": {"cell": {"a": 5.845, "b": 5.831, "c": 5.847}, "sites": [["Co", "4a", 0.0148, 0.2261, 0], ["Sb", "4a", 0.1222, 0.6323, 0.1186], ["S", "4a", 0.1236, 0.1214, 0.3722]], "relaxed_in": "r²SCAN", "starting_structure": "a calculated one from the Alexandria database"}, "ground_state": {"method": "r²SCAN", "program": "our DFT code", "energy_above_hull_meV_per_atom": 29, "magnetic_order": "none"}, "notes_on_the_results": {"notes": ["The remaining notes are on the crystal's structure and ground state.", "The crystal lies 29 meV per atom above another structure of this formula, a measured one (COD 9004094) in space group Pbca.", "Without spin–orbit coupling, a narrow gap in r²SCAN of a compound of Sb, Te, Hg or Tl can be too wide as well as too narrow."]}, "run_times": {"this_property": ["Our DFT code, r²SCAN single point with Bader charges (12 atoms, 200 k-points): 44 s on 4 vCPUs (Intel Xeon)."]}}